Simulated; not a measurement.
{"formula": "Pd6AuBi3", "space_group": "C2/m", "property": "relaxed structure and formation energy", "method": {"name": "r²SCAN", "program": "dft", "known_error": "On compounds other than oxides and halides in our tests, it missed measured formation enthalpies by 0.06 eV per atom and volumes by 1.6% on average. Its competing phases and elements may have used any of our builds. Put on one zero, their energies agreed within 0.13 meV per atom in nine of ten, but about one magnetic run in fifty ended in another state."}, "notes": ["A learned potential took the relaxation's first steps, and DFT finished it. No distortion of lower symmetry was looked for, except any that an order of spins or orbitals brings, so the crystal may be unstable against one.", "The values with spin–orbit coupling rest on a further run, with no atom moved. All the others leave it out. In our tests on four compounds of Pb, formation energies lay 0.12 eV per atom below measured enthalpies on average without the coupling, and 0.03 below with it.", "The hull is built from a list of measured and predicted phases of these elements, in the same method. Most of those were relaxed by a learned potential and then loosely by DFT, which in a few left the potential's cell as it was.", "In our tests the cohesive energies of 22 transition metals missed by 0.4 eV per atom on average, and a compound carries its elements' errors in proportion.", "Without spin–orbit coupling, which lowers free atoms of Tl, Pb, Bi and Po, the cohesive energy is too high.", "The states at the Fermi level are averaged over about 0.1 eV.", "A label such as Pd1 counts that element's sites, in the structure's order.", "The formation energy is relative to fcc Pd (ferromagnetic in r²SCAN, unlike the real metal; the moments lower that metal by about 10 meV per Pd atom), fcc Au and rhombohedral Bi.", "Our list of phases has no other structure of this formula, so none was compared."], "structure": {"cell": {"a": 14.296, "b": 5.869, "c": 4.734, "beta": 92.08}, "sites": [["Pd", "4i", 0.3187, 0, 0.2483], ["Pd", "8j", 0.1408, 0.2536, 0.2439], ["Au", "2a", 0, 0, 0], ["Bi", "2d", 0, 0.5, 0.5], ["Bi", "4i", 0.1839, 0, 0.741]], "relaxed_in": "r²SCAN", "before_relaxation": {"source": "a calculated one from the Alexandria database", "space_group": "C2/m", "cell": {"a": 14.513, "b": 5.872, "c": 4.801, "beta": 92.09}, "sites": [["Pd", "4i", 0.3184, 0, 0.2498], ["Pd", "8j", 0.1406, 0.2536, 0.2432], ["Au", "2a", 0, 0, 0], ["Bi", "2d", 0, 0.5, 0.5], ["Bi", "4i", 0.1845, 0, 0.7394]]}}, "values": {"formation_energy_eV_per_atom": -0.153, "energy_above_hull_meV_per_atom": 92, "cohesive_energy_eV_per_atom": 3.64, "band_gap_eV": 0.0, "states_at_fermi_level_per_eV_per_atom": 0.54, "unenhanced_sommerfeld_coefficient_mJ_per_K2_per_mol_of_atoms": 1.28, "density_g_per_cm3": 12.24, "volume_Å3_per_atom": 19.85, "magnetic_order": "none", "formation_energy_with_spin_orbit_eV_per_atom": -0.093, "band_gap_with_spin_orbit_eV": 0.0, "states_at_fermi_level_with_spin_orbit_per_eV_per_atom": 0.57, "dimensions_of_bonding": 3, "is_polar": false, "nearest_neighbours_Å": {"Pd–Au": 2.73, "Pd–Bi": 2.79}, "neighbours": {"Pd1": "5 Bi at 2.81 to 3.08 Å and 6 Pd (2 at 2.82, 2 at 2.85 and 2 at 2.95 Å)", "Pd2": "1 Au at 2.73 Å, 4 Bi (1 at 2.79, 1 at 2.83 and 2 at 2.89 Å) and 5 Pd at 2.82 to 2.98 Å", "Au": "4 Pd at 2.73 Å and 2 Bi at 2.94 Å", "Bi1": "6 Pd (4 at 2.79 and 2 at 2.81 Å)", "Bi2": "10 Pd at 2.83 to 3.08 Å and 1 Au at 2.94 Å"}, "lowest_mixture_of_other_formulas": [{"formula": "Pd5Bi2", "space_group": "C2/m", "share_of_atoms": 0.613, "formation_energy_eV_per_atom": -0.256, "structure_is_from": "the Materials Project"}, {"formula": "PdBi", "space_group": "P6_3/mmc", "share_of_atoms": 0.25, "formation_energy_eV_per_atom": -0.298, "structure_is_from": "the Materials Project"}, {"formula": "Pd3Au8", "space_group": "C2/m", "share_of_atoms": 0.138, "formation_energy_eV_per_atom": -0.099, "structure_is_from": "Alexandria"}], "energy_above_that_mixture_meV_per_atom": 92}, "notes_on_the_results": {"notes": ["No lower state came from starting with parallel spins."]}, "run_times": {"relaxation_and_ground_state": ["The learned potential PET-MAD, first guess at the structure, which DFT may not use (10 atoms): 10 s on 4 vCPUs (AMD EPYC).", "r²SCAN single point, 2 runs (10 atoms): 10 s (192 k-points, light settings) and 27 s (48 k-points, spin-polarised) on 4 vCPUs.", "r²SCAN single point, 3 runs (10 atoms): from 7 s (192 k-points, spin-polarised, light settings) to 17 s (480 k-points) on 16 vCPUs, summing to 38 s.", "r²SCAN relaxation (10 atoms, 200 k-points, 5 steps): 33 s on 16 vCPUs (Intel Xeon).", "r²SCAN single point with band energies (10 atoms, 240 k-points, bands at 316 k-points): 30 s on 16 vCPUs (Intel Xeon).", "r²SCAN single point with density of states (10 atoms, 90 k-points, 720-point k-mesh for the density of states): 25 s on 16 vCPUs (Intel Xeon).", "r²SCAN+SOC single point with density of states (10 atoms, 90 k-points, 720-point k-mesh for the density of states): 32 s on 16 vCPUs (AMD EPYC).", "Together these used 45 vCPU-minutes."]}}